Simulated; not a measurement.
{"formula": "ICl", "space_group": "P2_1/c", "property": "relaxed structure and ground state", "method": {"name": "PBEsol", "program": "dft", "in_general": "The crystal is relaxed with density functional theory in a plane-wave PAW code, using PBEsol, a GGA functional, with spin. DFT starts from a learned potential's guess (PET-MAD or PET-OMat) where that lies near the starting structure, and from the starting structure too where the guess goes far. A few collinear magnetic orders are tried wherever a moment survives, and the relaxation keeps the starting symmetry unless such an order lowers it. All this is at 0 K, for perfectly ordered crystals, without zero-point energy, spin–orbit coupling, a Hubbard U or long-range dispersion forces."}, "values": {"volume_Å3_per_atom": 35.75, "density_g_per_cm3": 3.77, "formation_energy_eV_per_atom": -0.197, "band_gap_eV": 1.68, "least_direct_gap_eV": 1.8, "magnetic_order": "none"}, "structure": {"cell": {"a": 12.364, "b": 4.329, "c": 11.706, "beta": 114.08}, "sites": [["I", "4e", 0.1823, 0.1378, 0.1102], ["I", "4e", 0.2858, 0.58, 0.8633], ["Cl", "4e", 0.0925, 0.162, 0.3836], ["Cl", "4e", 0.4567, 0.708, 0.3438]], "relaxed_in": "PBEsol", "starting_structure": "a measured one from the Crystallography Open Database", "before_relaxation": {"space_group": "P2_1/c", "cell": {"a": 12.357, "b": 4.38, "c": 11.9, "beta": 117.45}, "sites": [["I", "4e", 0.179, 0.134, 0.091], ["I", "4e", 0.297, 0.632, 0.861], ["Cl", "4e", 0.084, 0.152, 0.378], ["Cl", "4e", 0.462, 0.642, 0.342]]}}, "measured": ["Measured at an unlisted temperature: a = 12.357 Å, b = 4.380 Å, c = 11.900 Å and β = 117.45° (Wyckoff, Crystal Structures, volume 1, 1963; COD 9008992). The relaxed volume is 0.1% larger. In the measured cell, the relaxed fractional coordinates put every atom within 0.30 Å of its measured place. One I atom's nearest Cl in the measured crystal lies at 2.44 Å, and in the relaxed one those two lie 2.57 Å apart. Either the calculation or the measurement may be at fault, since published coordinates are often much less sure than the cell."], "notes_on_the_results": {"notes": ["Relaxed ICl: space group P2_1/c, 16 atoms in the primitive cell, 35.75 Å³ per atom, 3.77 g/cm³", "Neighbours: I1 has 1 Cl at 2.57 Å and 1 I at 2.86 Å (Cl–I–I 179°). I2 has 2 Cl at 2.40 and 2.71 Å and 1 I at 2.86 Å. Cl1 has 2 I at 2.57 and 2.71 Å (101° apart). Cl2 has 1 I at 2.40 Å.", "The strongest bonds, judged by their lengths, form chains, and the shortest contact between those is Cl–Cl at 3.55 Å.", "DFT ends in this structure both from the starting structure and from a learned potential's guess.", "Formation energy: −0.197 eV per atom, from solid I₂ (space group Cmce) and Cl₂ molecules.", "Magnetism: no moments survive from a start with parallel spins.", "Band gap (PBEsol): 1.68 eV, indirect, from the zone-boundary point k = (0.5, 0, 0) to a point near k = (0.57, 0, −0.43). At their nearest, the two edges' k-points lie 0.24 Å⁻¹ apart. The least direct gap is 1.80 eV, at a point near k = (0.54, 0, −0.3). Here k is in the reciprocal axes of the conventional cell."]}, "run_times": {"this_calculation": ["PBEsol single point, 2 runs (16 atoms, spin-polarised): 11 s (18 k-points) and 12 s (24 k-points) on 4 vCPUs (AMD EPYC).", "PBEsol relaxation, 3 runs (16 atoms): from 14 s (15 k-points, 8 steps) to 25 s (18 k-points, 11 steps) on 4 vCPUs (AMD EPYC), summing to 57 s.", "PBEsol relaxation (16 atoms, 72 k-points, 2 steps): 8 s on 16 vCPUs (AMD EPYC).", "PBEsol single point with band energies (16 atoms, 18 k-points, bands at 62 k-points): 15 s on 16 vCPUs (Intel Xeon).", "PBEsol single point with band energies, 2 runs (16 atoms, 18 k-points): 11 s (bands at 23 k-points) and 11 s (bands at 26 k-points) on 4 vCPUs (AMD EPYC).", "Together these used 13 vCPU-minutes."]}}